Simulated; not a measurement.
{"formula": "MgReF6", "space_group": "R-3", "property": "refractive index and optical absorption", "method": {"name": "r²SCAN by independent particles, moved to HSE06's gap, without excitons, local fields, phonons or spin–orbit coupling", "program": "dft", "known_error": "We have no test on magnets, and in our tests on 54 other crystals with direct gaps over 1.2 eV, it missed the refractive index measured below the gap by 3% on average."}, "notes": ["In a magnet one shift for all transitions is crude, and those within an ion's own shell, which colour many such crystals, are missing. If p, d or f levels of Re form a band edge, spin–orbit coupling mixes them, which can brighten a weak or forbidden transition, though not one that parity forbids.", "Spin–orbit coupling, which is left out, may change the gap and this spectrum.", "The onsets share the error of HSE06's gap. In our one test on a magnet of a 4d or 5d metal HSE06's gap was about 2 eV wider than the measured one, and in 44 magnetic insulators of 3d metals it missed by 0.7 eV on average.", "Coordinates of k are in the reciprocal axes of the conventional cell.", "The remaining notes are on the crystal's structure and ground state.", "With spin–orbit coupling a gap in r²SCAN is usually too narrow, so it needn't be nearer the real one than the gap without.", "The magnetic orders were compared without spin–orbit coupling, which is strong on Re, and can change which is lowest.", "r²SCAN can choose the wrong magnetic order, or give one to a crystal that really has none."], "caution": "The crystal's structure or ground state is in some doubt; see the notes after the results.", "structure": {"cell": {"a": 5.15, "c": 13.721}, "sites": [["Mg", "3a", 0, 0, 0], ["Re", "3b", 0, 0, 0.5], ["F", "18f", 0.0021, 0.3847, 0.2496]], "relaxed_in": "r²SCAN", "starting_structure": "a calculated one, made by putting other elements into a structure from the Materials Project or the Crystallography Open Database and relaxing it with the learned potential PET-OMat"}, "values": {"refractive_index_at_long_wavelengths": 1.51, "electronic_permittivity": 2.29, "refractive_index_at_589_nm": 1.52, "refractive_index_at_589_nm_by_polarisation": {"across c": 1.52, "along c": 1.53}, "birefringence_at_long_wavelengths": 0.003, "birefringence_at_589_nm": 0.003, "abbe_number": 71, "onset_of_direct_absorption_at_1_per_μm_eV": 6.0, "onset_above_band_gap_eV": 1.87, "onset_of_direct_absorption_at_10_per_μm_eV": 8.09, "direct_absorption_at_589_nm_per_μm": 0, "efficiency_of_an_ideal_solar_cell_0.5_μm_thick_by_direct_absorption_percent": 0.0}, "ground_state": {"method": "r²SCAN", "program": "dft", "energy_above_hull_meV_per_atom": 0, "magnetic_order": "ferromagnetic", "kind_of_order_is_decided_in_this_method": false}, "notes_on_the_results": {"notes": ["Every transition is moved up by 1.47 eV, which makes the least direct gap 5.74 eV, as in HSE06. The band gap in HSE06 is 4.13 eV, and without a phonon or the flip of a spin nothing is absorbed between the two.", "The transition across r²SCAN's least direct gap, at the zone-boundary point k = (0, 0.5, 1), is forbidden or nearly so: its Kane energy 2|p|²/m is under 0.01 eV. The first transition at that point whose mean Kane energy is 1 eV or more lies 2.61 eV higher.", "The polarisations' onsets lie close together: their spread, from where one reaches 1 per μm to where all do, is 0.02 eV.", "Up to 13 eV, the mean ε₂, smoothed by 0.1 eV, has peaks of 3.3 at 8.4 eV, 3.3 at 11.9 eV and 3.1 at 12.6 eV.", "The remaining notes are on the crystal's structure and ground state.", "The magnetic order is undecided, since the lowest states are too close to rank with confidence.", "The gap depends on the order: in r²SCAN and on the same k-points, another state, with opposed spins and no net moment, has a gap that is 0.08 eV wider.", "Without a U, the gap in r²SCAN of a compound with moments on an open d shell can be several times too narrow."]}, "run_times": {"this_property": ["HSE06 single point (8 atoms, 4×4×4 k-mesh, spin-polarised): 6 s on 16 vCPUs (AMD EPYC).", "r²SCAN single point with independent-particle optics (8 atoms, 392 k-points, 64 bands, k·p interpolation between the k-points, spin-polarised): 91 s on 4 vCPUs (Intel Xeon).", "r²SCAN single point with independent-particle optics (8 atoms, 392 k-points, 1 k-point for the optics, 20 empty bands, spin-polarised): 61 s on 4 vCPUs (Intel Xeon).", "Together these used 12 vCPU-minutes."]}}